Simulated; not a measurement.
{"formula": "Sr8Bi4OF2", "space_group": "I4/mmm", "property": "band gap", "method": {"name": "HSE06, without phonons or spin–orbit coupling, but for the values that name the coupling", "program": "dft", "known_error": "In our tests on 56 compounds of Tl, Pb or Bi, HSE06 without spin–orbit coupling missed the measured gap by 0.5 eV on average, and was usually too wide."}, "notes": ["The change that spin–orbit coupling makes to the gap is from HSE06 made self-consistent with it.", "In our tests on 16 gaps under 4 eV, HSE06 with the coupling was 0.2 eV narrower than measured on average, and it can be 1 eV narrower in an ionic crystal.", "Coordinates of k are in the reciprocal axes of the conventional cell."], "structure": {"cell": {"a": 4.954, "c": 36.17}, "sites": [["Sr", "4c", 0, 0.5, 0], ["Sr", "4d", 0, 0.5, 0.25], ["Sr", "4e", 0, 0, 0.0823], ["Sr", "4e", 0, 0, 0.34], ["Bi", "4e", 0, 0, 0.1778], ["Bi", "4e", 0, 0, 0.4328], ["O", "2a", 0, 0, 0], ["F", "4e", 0, 0, 0.2711]], "relaxed_in": "r²SCAN+rVV10", "starting_structure": "a calculated one, made by putting other elements into a structure from the Materials Project or the Crystallography Open Database and relaxing it with the learned potential PET-OMat"}, "values": {"band_gap_eV": 1.44, "gap_type": "direct", "valence_top_at": "zone-boundary point k = (0, 0, 1)", "conduction_bottom_at": "zone-boundary point k = (0, 0, 1)", "least_direct_gap_eV": 1.44, "band_gap_with_spin_orbit_eV": 0.89, "least_direct_gap_with_spin_orbit_eV": 0.89}, "ground_state": {"method": "r²SCAN+rVV10", "program": "dft", "energy_above_hull_meV_per_atom": 18, "band_gap_eV": 1.24, "band_gap_with_spin_orbit_eV": 0.73, "magnetic_order": "none"}, "run_times": {"this_property": ["HSE06 single point with band energies, 2 runs (15 atoms): 23 s (25 k-points, bands at 1 k-point) and 51 s (49 k-points, bands at 3 k-points) on 16 vCPUs (AMD EPYC).", "HSE06+SOC single point with band energies (15 atoms, 25 k-points, bands at 1 k-point): 3.9 min on 16 vCPUs (AMD EPYC).", "Together these used 82 vCPU-minutes."]}}